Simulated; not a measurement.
{"formula": "MnPd8Bi2", "space_group": "Immm", "property": "electric field gradients and quadrupole couplings", "method": {"name": "r²SCAN", "program": "our DFT code", "known_error": "In our tests on 74 crystals, none a known magnet or with a U, 83 quadrupole couplings lay typically 10% from the measured ones, but small ones can be far off, and in four salts with nearly degenerate d orbitals Fe's Mössbauer splittings were mostly 1.6 to 3 times too large."}, "notes": ["The gradients are for atoms at rest. Vzz is the tensor's principal value of largest size. A coupling is the size of eQVzz/h, for the isotope's tabulated quadrupole moment Q (Stone, IAEA, INDC(NDS)-0833, 2021, and for Bi arXiv:2503.19488). A site's number counts its element's sites in the structure's order. The gradients are calculated with harder PAW data than usual, which can change the gradients at elements other than Bi by about a tenth.", "Spin–orbit coupling is left out, which can move the gradients at and beside Bi. In our tests it moved some heavy elements' by next to nothing, and Bi's in Bi₂Se₃ by over half.", "The gradients are those of the magnetic state, whose order, uneven filling of the orbitals or slight distortion can give a site a gradient or an asymmetry that the structure's symmetry forbids. Where it makes a site's atoms differ, the largest is given. An NQR line leaves out the hyperfine field of that order, which would split it.", "The remaining notes are on the crystal's structure and ground state.", "r²SCAN can give a metal moments that are too large, or that the real one lacks, and can choose the wrong order."], "caution": "Some of these results are doubtful; see the notes after them.", "values": {"sites": {"Mn": {"Vzz_1e21_V_per_m2": -0.44, "asymmetry": 0.2, "isotope": "55Mn", "quadrupole_coupling_size_MHz": 3.5, "highest_NQR_line_MHz": 1.04}, "Pd1": {"Vzz_1e21_V_per_m2": 5.82, "asymmetry": 0.09, "isotope": "105Pd", "quadrupole_coupling_size_MHz": 92.9, "highest_NQR_line_MHz": 27.8}, "Pd2": {"Vzz_1e21_V_per_m2": -4.74, "asymmetry": 0.27, "isotope": "105Pd", "quadrupole_coupling_size_MHz": 75.6, "highest_NQR_line_MHz": 22.4}, "Pd3": {"Vzz_1e21_V_per_m2": 5.4, "asymmetry": 0.26, "isotope": "105Pd", "quadrupole_coupling_size_MHz": 86.2, "highest_NQR_line_MHz": 25.5}, "Bi": {"Vzz_1e21_V_per_m2": -18.7, "asymmetry": 0.56, "Vzz_axis": "along b", "isotope": "209Bi", "quadrupole_coupling_size_MHz": 191, "highest_NQR_line_MHz": 31.0}}}, "structure": {"cell": {"a": 4.005, "b": 7.852, "c": 12.096}, "sites": [["Mn", "2a", 0, 0, 0], ["Pd", "4h", 0, 0.2547, 0.5], ["Pd", "4j", 0.5, 0, 0.1607], ["Pd", "8l", 0, 0.2495, 0.1624], ["Bi", "4i", 0, 0, 0.34]], "relaxed_in": "r²SCAN", "starting_structure": "a calculated one from the Alexandria database"}, "ground_state": {"method": "r²SCAN", "program": "our DFT code", "energy_above_hull_meV_per_atom": 15, "magnetic_order": "antiferromagnetic"}, "notes_on_the_results": {"notes": ["At Bi, a coarser mesh of k-points changes the gradient by 5%.", "By Löwdin's projections, Bi's p orbital along the axis of Vzz holds 1.10 electrons, and the two across it 1.02 each on average. These counts move charge from anions to cations, so they compare only between sites with like neighbours, and to about 0.03 electron. In our tests an imbalance of under 0.2 electron followed the gradient poorly.", "The gradient at Pd1, Pd2 and Pd3 is what is left of large parts that cancel. In our repeats of gradients over 0.3 × 10²¹ V/m² that passed our other checks, our DFT code's and VASP's sizes differed by over a quarter at 3 of 36 sites of Pd and 12 of 55 of Pt.", "At Mn, Pd1, Pd2 and Pd3, a coarser mesh of k-points may change the gradient by up to a quarter, or by 0.04 × 10²¹ V/m² where it is small."]}, "run_times": {"this_property": ["Our DFT code, r²SCAN single point with electric field gradients, 2 runs (22 atoms, spin-polarised, 800 eV cutoff): 4.4 min (240 k-points) and 11 min (480 k-points) on 16 vCPUs (AMD EPYC).", "Our DFT code, r²SCAN single point (22 atoms, 240 k-points, spin-polarised): 84 s on 16 vCPUs (AMD EPYC).", "Together these used 4.5 vCPU-hours."]}}